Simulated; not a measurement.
{"formula": "FeNiSi", "space_group": "Pnma", "property": "phonon-limited electrical resistivity", "method": {"name": "An attempt at harmonic phonons and their coupling to each spin's electrons by linear response in PBEsol, without spin–orbit coupling, and then at the Boltzmann equation with the spins held as they came out, whose result our own script scales to the converged plasma energies", "program": "dft"}, "notes": ["Magnons and disorder of the spins are left out. They add to the resistivity and mix the two spins' currents, the more so the nearer the ordering temperature is, which isn't calculated here.", "These numbers are for spins that are held in order, which can itself make directions differ. If the real crystal orders only below 300 K, or not at all, then at 300 K its current isn't polarised, and any disordered moments may scatter more than the phonons do.", "It's in PBEsol since we don't run r²SCAN's linear response on magnets.", "The remaining notes are on the crystal's structure and ground state.", "r²SCAN puts the magnetic metals Cr, Fe and Co too low in energy beside many of their compounds, so one that has been made can seem unstable, most of all where that element is among its competing phases.", "r²SCAN can give a metal moments that are too large, or that the real one lacks, and can choose the wrong order."], "caution": "Some of these results are doubtful; see the notes after them.", "structure": {"cell": {"a": 5.581, "b": 3.563, "c": 6.871}, "sites": [["Fe", "4c", 0.0391, 0.25, 0.1825], ["Ni", "4c", 0.1448, 0.25, 0.5588], ["Si", "4c", 0.2448, 0.25, 0.8759]], "relaxed_in": "r²SCAN", "starting_structure": "a calculated one from the Materials Project"}, "values": {"resistivity_300K_microohm_cm": null}, "ground_state": {"method": "r²SCAN", "program": "dft", "energy_above_hull_meV_per_atom": 32, "magnetic_order": "antiferromagnetic"}, "notes_on_the_results": {"notes": ["No value is given. PBEsol loses or turns 47% of its moments, so the response would be of another state than the ground state's. Either state may be the real one.", "The run's numbers follow all the same. They may be far off.", "The DFT code relaxed the crystal again in PBEsol, starting from the ground state's magnetic order, where its volume is 5.7% smaller, its cell's proportions change by 11% and its atoms move by up to 0.13 Å. The moments within its atoms' spheres are 44% below the ground state's. Linear response gave its harmonic phonons and their coupling to each spin's electrons, on a mesh that stands for a supercell 13 Å wide.", "With the spins held as they came out, the Boltzmann equation gives a perfect crystal 118 μΩ cm from phonons at 300 K, as the inverse of its mean conductivity. It is 111 along a, 138 along b and 109 along c. The mean free path, weighted by the current, is 3.51 nm.", "Carriers, in PBEsol: those of each spin have a plasma energy of 1.08 eV and 0.37 states per eV per atom, with λ = 0.31 and λ_tr = 0.31. λ_tr counts each collision by how much it turns the current.", "By Ziman's formula, each spin's conductivity goes as its plasma energy squared over λ_tr. If only phonons scatter, and no collision flips a spin, the current's spin polarisation is then 0% in size in the mean over directions, and up to 11% along the best one. It has no sign, since neither spin is clearly the majority.", "By Drude's formula, the resistivity is scaled from the plasma energies on the Fermi surface's mesh to the converged ones. On half as many points along each axis of that mesh, it differs by up to 7%. For any spin that carries much of the current, the full mesh's density of states is within 3% of the converged one. The phonons' own mesh wasn't refined. At q = (0, 0, 0.5), q = (0, 0.5, 0), q = (0.5, 0, 0), q = (0.5, 0, 0.5), q = (0.5, 0.5, 0) and q = (0.5, 0.5, 0.5) in the reciprocal axes of the cell that is given, where a distortion would double the primitive cell, the phonons are merely interpolated, so an instability there could be missed.", "The remaining notes are on the crystal's structure and ground state.", "Against the structure on which the magnetic orders were first compared, the lowest one's relaxation shifts atoms by up to 0.05 Å."], "on_the_method": {"known_error": "It leaves out magnons and disorder of the spins, and in our tests it gave 0.24 to 0.79 times the measured resistivities of seven magnets that are ordered at 300 K, and Fe's current a polarisation of 21%, against 77% measured in a film (arXiv:2412.20531). Those runs had passed the checks that this one failed."}}, "run_times": {"this_property": ["PBEsol single point (12 atoms, 72 k-points, spin-polarised): 11 s on 4 vCPUs (AMD EPYC).", "PBEsol single point (12 atoms, 672 k-points, spin-polarised): 15 s on 16 vCPUs (AMD EPYC).", "PBEsol relaxation, 2 runs (12 atoms, 280 k-points, spin-polarised): 11 s (2 steps) and 20 s (9 steps) on 16 vCPUs (AMD EPYC).", "PBEsol DFPT electron–phonon coupling with its ground state and Boltzmann resistivity (12 atoms, 486 k-points, 18-point q-mesh, 9,216-point fine k- and q-mesh, spin-polarised): 5.5 h on 60 vCPUs (Intel Xeon).", "Together these used 332 vCPU-hours."]}}